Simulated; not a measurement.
{"formula": "BaAg2CuF6", "space_group": "P2_1/c", "property": "electric field gradients and quadrupole couplings", "method": {"name": "r²SCAN+U (U = 3 eV on Cu)", "program": "dft", "known_error": "In our tests on 74 crystals, none a known magnet or with a U, 83 quadrupole couplings lay typically 10% from the measured ones, but small ones can be far off, and in four salts with nearly degenerate d orbitals Fe's Mössbauer splittings were mostly 1.6 to 3 times too large."}, "notes": ["The gradients are for atoms at rest. Vzz is the tensor's principal value of largest size. A coupling is the size of eQVzz/h, for the isotope's tabulated quadrupole moment Q (Stone, IAEA, INDC(NDS)-0833, 2021). A site's number counts its element's sites in the structure's order.", "The gradients are those of the magnetic state, whose order, uneven filling of the orbitals or slight distortion can give a site a gradient or an asymmetry that the structure's symmetry forbids. Where it makes a site's atoms differ, the largest is given. An NQR line leaves out the hyperfine field of that order, which would split it.", "The remaining notes are on the crystal's structure and ground state.", "In our tests on five chlorides and bromides, the gap in r²SCAN with a U was up to 1.5 eV too narrow. We have tested no fluoride, whose gap may be several eV too narrow.", "r²SCAN+U can choose the wrong magnetic order, or give one to a crystal that really has none.", "Where Cu is beyond divalent, the gap and the moments can be false: r²SCAN with a U gave both to LaCuO₃, whose films are paramagnetic metals (Wang et al., arXiv:2504.07369, 2025)."], "caution": "The crystal's structure or ground state is in some doubt; see the notes after the results.", "values": {"sites": {"Ag": {"Vzz_1e21_V_per_m2": 7.01, "asymmetry": 0.75}, "Ba": {"Vzz_1e21_V_per_m2": 9.44, "asymmetry": 0.16, "isotope": "137Ba", "quadrupole_coupling_size_MHz": 53.9, "highest_NQR_line_MHz": 27.0}, "Cu": {"Vzz_1e21_V_per_m2": -22.4, "asymmetry": 0.16, "Vzz_axis": "at 89° to its shortest bond (to F)", "isotope": "63Cu", "quadrupole_coupling_size_MHz": 119, "highest_NQR_line_MHz": 59.8}, "F1": {"Vzz_1e21_V_per_m2": 4.39, "asymmetry": 0.57}, "F2": {"Vzz_1e21_V_per_m2": 6.4, "asymmetry": 0.31}, "F3": {"Vzz_1e21_V_per_m2": 6.88, "asymmetry": 0.32}}}, "structure": {"cell": {"a": 5.97, "b": 5.945, "c": 10.017, "beta": 118.96}, "sites": [["Ag", "4e", 0.2853, 0.0502, 0.7622], ["Ba", "2a", 0, 0, 0], ["Cu", "2d", 0.5, 0, 0.5], ["F", "4e", 0.1147, 0.1026, 0.2797], ["F", "4e", 0.3293, 0.6826, 0.0785], ["F", "4e", 0.4235, 0.2377, 0.0859]], "relaxed_in": "r²SCAN+U (U = 3 eV on Cu)", "starting_structure": "a calculated one from the Alexandria database"}, "ground_state": {"method": "r²SCAN+U", "program": "dft", "energy_above_hull_meV_per_atom": 79, "magnetic_order": "ferromagnetic", "kind_of_order_is_decided_in_this_method": false}, "notes_on_the_results": {"notes": ["By Löwdin's projections, Cu's d orbitals hold 9.16 electrons, and dxy + dx²−y² − (dxz + dyz)/2 − dz² is −0.77, with z along the axis of Vzz. These counts move charge from anions to cations, so they compare only between sites with like neighbours, and to about 0.03 electron. A positive imbalance makes Vzz more positive, but uneven p orbitals, which aren't counted, often outweigh it.", "The remaining notes are on the crystal's structure and ground state.", "The magnetic order is undecided, since the lowest states are too close to rank with confidence.", "The electrons with a U may settle in several states, and this is the lowest that a search found in this cell."]}, "run_times": {"this_property": ["r²SCAN+U single point with electric field gradients (20 atoms, 140 k-points, spin-polarised): 35 s on 16 vCPUs (AMD EPYC).", "r²SCAN+U single point (20 atoms, 140 k-points, spin-polarised): 47 s on 16 vCPUs (AMD EPYC).", "Together these used 22 vCPU-minutes."]}}